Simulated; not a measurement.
{"material": "amorphous SiO₂/largely crystalline HfO₂ with an oxide layer of 75% Li and 25% Pr", "family": "dipole layers between amorphous silica and largely crystalline hafnia", "design": {"dopant": "Pr", "codopant": "Li", "share": 75}, "added_cations_1e14_per_cm2": {"Li": 5.44, "Pr": 1.81}, "method": "Learned potentials made this structure. NEP89 quenched the two films, and PET-MAD relaxed them, and then, with every mass set to 25 u, melted the middle of the stack at 5000 K, held it at 3200 K for 4.5 ps, cooled it to 1400 K in 9 ps and then to 100 K, and relaxed it. r²SCAN in our DFT code at 500 eV (PAW, Γ point, dipole correction) then relaxed it for up to 12 steps, towards 0.12 eV/Å. Atoms tagged 0 stayed where the potentials put them, and those tagged 2 moved as one body. The undoped stacks' and crystalline oxides' values were calculated beforehand in our DFT code, with the same PAW files. A threshold shift is the vacuum step of a blank, which is the same stack with a layer of HfO₂, less this stack's. The learned potential is poor for open 4f shells, so it melted La in place of Pr, and only the DFT relaxation tells the two apart. There Pr is trivalent, with its 4f electrons held in the core, so their levels are left out of the gap.", "check_against_measurements": "This method missed its check: for six elements, differences between mean shifts were 0.32 V off, where 0.25 was allowed and predicting no change gives 0.44. That supports a large change's direction, and not its size. The other quantities are unchecked. No measured shift was compared for Li. No measured shift was compared for Pr.", "limits": "There is no silicon channel, gate metal or fixed charge, and the layer was put at the interface by hand. The potentials have no explicit long-range electrostatics. PET-MAD's energies favour large dipoles more than r²SCAN's do, so it probably exaggerates differences between layers. The slab's free faces can set its gap. The melt's height is fixed by an assumed volume for each oxide, which the added thickness mostly repeats.", "note": "This is one small glass. Its step scatters from glass to glass by 0.6 to 1.2 V, depending on the layer, so only the mean of many is a prediction. A state's shares are as our DFT code divides it among the atoms, and another division would give other shares.", "caution": "Some of these results are doubtful; see the notes after them.", "zero_of_the_shifts": "The blank only adds HfO₂ to HfO₂, which should shift nothing, yet its vacuum step lies 0.26 ± 0.05 V from that of the stack with no layer, for an unknown cause. So the zero of these shifts is unsure by about that much, and those from the blank were mostly more negative than the measured ones.", "threshold_shift_of_all_cells_V": {"mean": -0.906, "standard_error": 0.068, "cells": 128, "mean_from_the_stack_with_no_layer": -0.641}, "r2SCAN": {"vacuum_step_hafnia_less_silica_eV": 0.512, "slab_gap_eV": 3.58, "highest_filled_state_shares": {"O": 0.95, "Si": 0.0, "Hf": 0.05, "Li": 0.01, "Pr": 0.0}, "lowest_empty_state_shares": {"O": 0.68, "Si": 0.25, "Hf": 0.02, "Li": 0.05, "Pr": 0.01}, "threshold_shift_V": -1.279, "largest_force_left_eV_per_angstrom": 0.108, "dopants": {"Li": {"effective_coordination_number": 2.48, "oxygen_bond_angstrom": 1.92, "share_of_its_oxygens_on_Si": 0.57, "share_of_its_oxygens_on_Hf": 0.64}, "Pr": {"effective_coordination_number": 5.34, "oxygen_bond_angstrom": 2.396, "share_of_its_oxygens_on_Si": 0.18, "share_of_its_oxygens_on_Hf": 0.91}}, "Si_O_Si_bridges": 43, "oxygens_on_one_Si": 10, "O_O_bonds": 0}, "structure_from_the_learned_potentials": {"cell_angstrom": [10.5, 10.5, 28.0], "elements": "O Si Si O O Si Si O O Si O O O O O O Si Si O O O O O Si O O O O O Si O O Si Si Si O O O O O Si O Si O O Si O Si O O O O O O Si Si Si O Si O Si O O O O O Si Si Si O O O O O Hf O O O O O Hf O Hf O Hf O O O O Hf O O O O O Hf O Hf Hf O Hf O O Hf Hf O O O O Hf O O Hf O O Hf Hf O Hf Hf O Hf Hf O O O Hf O O O O Hf O Hf O O Hf Hf O O O O O O O Li O Li Li Li O O Pr Pr Li O O Li", "tags": "10001001011011011111001100001111101001110010110010011001110010110010011122221221212122121122222112222121121211221221121211111121211221122211111111111111111111", "positions_angstrom": [[1.166, 2.733, 10.735], [0.858, 0.258, 6.543], [0.683, 7.931, 6.195], [0.767, 7.976, 7.825], [5.184, 2.519, 13.28], [5.648, 7.048, 6.45], [1.409, 3.101, 6.608], [5.389, 8.12, 12.032], [6.904, 7.275, 5.397], [5.114, 0.903, 13.248], [0.022, 8.322, 11.76], [8.52, 2.298, 8.07], [6.369, 9.504, 9.501], [5.542, 0.342, 11.727], [2.857, 6.079, 7.915], [2.464, 7.81, 12.48], [3.208, 6.702, 13.454], [6.252, 3.441, 14.174], [8.194, 7.75, 11.053], [1.962, 8.992, 10.139], [10.346, 3.455, 6.35], [1.143, 9.414, 5.661], [0.645, 0.66, 12.394], [9.252, 8.972, 10.945], [4.306, 6.373, 5.794], [8.108, 4.556, 6.849], [7.948, 8.412, 7.482], [8.141, 2.042, 5.597], [8.697, 5.029, 18.757], [7.783, 2.666, 9.449], [8.94, 5.301, 11.723], [1.609, 6.454, 10.343], [5.073, 6.709, 11.409], [8.178, 8.204, 5.861], [6.735, 0.092, 10.67], [1.36, 10.481, 8.066], [1.685, 6.778, 5.667], [3.493, 1.753, 9.828], [8.18, 10.173, 11.359], [2.189, 5.965, 14.459], [8.206, 0.493, 6.151], [6.148, 6.028, 7.598], [8.795, 3.739, 12.166], [6.993, 0.261, 7.246], [2.099, 2.525, 13.318], [1.49, 7.821, 11.232], [1.627, 2.932, 8.195], [8.802, 3.104, 6.674], [9.906, 9.397, 9.538], [5.395, 8.51, 7.179], [6.852, 3.969, 9.1], [8.684, 2.934, 10.743], [4.214, 6.73, 10.014], [9.749, 0.4, 6.665], [2.838, 5.842, 6.321], [2.361, 2.846, 9.642], [7.984, 6.178, 10.77], [6.436, 5.85, 11.093], [6.639, 9.308, 7.914], [1.596, 1.596, 5.975], [0.914, 2.275, 12.267], [2.412, 4.269, 6.035], [7.337, 7.437, 14.233], [6.735, 1.527, 9.89], [9.667, 7.594, 5.672], [8.064, 9.692, 5.156], [2.935, 5.878, 9.516], [0.899, 9.18, 8.916], [7.376, 5.182, 8.166], [8.341, 5.983, 9.188], [10.154, 3.194, 12.847], [3.144, 4.302, 9.844], [4.664, 6.51, 21.032], [4.334, 8.26, 22.843], [3.185, 10.01, 22.418], [7.143, 4.76, 22.797], [3.664, 0.19, 13.483], [9.587, 8.263, 22.841], [7.185, 10.014, 20.838], [0.688, 8.17, 19.302], [0.522, 1.26, 21.311], [3.509, 8.429, 19.164], [5.778, 4.76, 21.319], [0.205, 6.782, 16.346], [3.188, 3.01, 22.415], [1.89, 4.766, 22.794], [3.007, 3.047, 16.796], [7.191, 6.504, 20.836], [5.638, 4.866, 14.57], [10.136, 0.988, 16.961], [4.661, 3.01, 21.024], [4.66, 10.013, 21.033], [9.912, 6.514, 21.028], [1.889, 1.26, 22.784], [9.586, 4.766, 22.844], [4.986, 9.025, 17.695], [8.753, 0.07, 15.799], [8.441, 6.511, 22.421], [5.776, 1.263, 21.322], [9.584, 1.256, 22.839], [8.44, 3.012, 22.426], [0.176, 3.091, 17.21], [1.936, 3.014, 20.831], [1.699, 0.147, 14.028], [1.975, 2.985, 18.608], [7.192, 3.011, 20.839], [6.456, 8.892, 16.341], [9.912, 3.014, 21.035], [2.731, 1.087, 18.636], [1.994, 9.704, 18.686], [9.906, 10.011, 21.023], [7.145, 8.26, 22.789], [0.054, 6.498, 18.386], [1.936, 10.008, 20.83], [1.94, 6.51, 20.831], [9.302, 3.157, 18.856], [7.248, 6.446, 18.625], [4.33, 1.265, 22.843], [5.926, 6.694, 15.368], [3.188, 6.51, 22.419], [7.233, 6.13, 16.662], [6.881, 0.727, 16.166], [3.802, 6.356, 18.941], [0.552, 4.555, 19.23], [0.93, 1.292, 15.405], [1.221, 8.884, 14.735], [0.527, 4.765, 21.316], [3.268, 4.448, 18.994], [1.893, 8.262, 22.788], [0.451, 9.798, 17.379], [2.102, 6.535, 17.768], [8.439, 10.01, 22.42], [7.142, 1.265, 22.798], [2.164, 7.572, 15.997], [4.568, 6.948, 17.075], [4.332, 4.756, 22.838], [0.526, 8.264, 21.313], [5.774, 8.262, 21.319], [3.067, 9.292, 16.818], [8.309, 1.816, 17.722], [5.688, 5.152, 19.119], [0.218, 1.568, 19.16], [6.637, 2.591, 15.483], [4.12, 5.832, 12.441], [6.017, 8.055, 19.162], [4.984, 2.849, 10.06], [5.407, 0.526, 17.503], [4.779, 3.821, 18.016], [7.094, 8.257, 12.679], [3.46, 0.036, 10.44], [6.091, 0.195, 14.304], [7.549, 3.557, 13.149], [8.879, 8.173, 15.873], [1.565, 3.702, 15.265], [4.789, 9.009, 13.602], [8.862, 7.61, 18.163], [4.032, 7.591, 14.546], [3.686, 1.255, 17.054]]}, "structure_after_r2SCAN": {"cell_angstrom": [10.5, 10.5, 28.0], "elements": "O Si Si O O Si Si O O Si O O O O O O Si Si O O O O O Si O O O O O Si O O Si Si Si O O O O O Si O Si O O Si O Si O O O O O O Si Si Si O Si O Si O O O O O Si Si Si O O O O O Hf O O O O O Hf O Hf O Hf O O O O Hf O O O O O Hf O Hf Hf O Hf O O Hf Hf O O O O Hf O O Hf O O Hf Hf O Hf Hf O Hf Hf O O O Hf O O O O Hf O Hf O O Hf Hf O O O O O O O Li O Li Li Li O O Pr Pr Li O O Li", "tags": "10001001011011011111001100001111101001110010110010011001110010110010011122221221212122121122222112222121121211221221121211111121211221122211111111111111111111", "positions_angstrom": [[1.184, 2.677, 10.719], [0.858, 0.258, 6.543], [0.683, 7.931, 6.195], [0.767, 7.976, 7.825], [5.282, 2.447, 13.322], [5.648, 7.048, 6.45], [1.409, 3.101, 6.608], [5.474, 8.092, 11.986], [6.904, 7.275, 5.397], [5.204, 0.835, 13.275], [0.082, 8.299, 11.755], [8.52, 2.298, 8.07], [6.41, 9.499, 9.498], [5.586, 0.324, 11.722], [2.857, 6.079, 7.915], [2.544, 7.709, 12.454], [3.336, 6.613, 13.432], [6.395, 3.348, 14.185], [8.264, 7.726, 11.027], [1.98, 8.959, 10.123], [10.346, 3.455, 6.35], [1.143, 9.414, 5.661], [0.731, 0.608, 12.389], [9.303, 8.957, 10.961], [4.306, 6.373, 5.794], [8.108, 4.556, 6.849], [7.948, 8.412, 7.482], [8.141, 2.042, 5.597], [8.976, 4.897, 18.7], [7.793, 2.673, 9.453], [9.028, 5.276, 11.7], [1.637, 6.419, 10.324], [5.153, 6.676, 11.372], [8.178, 8.204, 5.861], [6.78, 0.071, 10.678], [1.36, 10.481, 8.066], [1.685, 6.778, 5.667], [3.513, 1.724, 9.828], [8.216, 10.144, 11.375], [2.353, 5.841, 14.439], [8.206, 0.493, 6.151], [6.148, 6.028, 7.598], [8.88, 3.708, 12.138], [6.993, 0.261, 7.246], [2.204, 2.534, 13.254], [1.546, 7.78, 11.225], [1.627, 2.932, 8.195], [8.802, 3.104, 6.674], [9.92, 9.407, 9.545], [5.395, 8.51, 7.179], [6.852, 3.969, 9.1], [8.743, 2.935, 10.701], [4.264, 6.689, 9.99], [9.749, 0.4, 6.665], [2.838, 5.842, 6.321], [2.377, 2.817, 9.638], [8.061, 6.152, 10.758], [6.512, 5.823, 11.049], [6.639, 9.308, 7.914], [1.596, 1.596, 5.975], [0.992, 2.228, 12.268], [2.412, 4.269, 6.035], [7.532, 7.378, 14.171], [6.778, 1.513, 9.907], [9.667, 7.594, 5.672], [8.064, 9.692, 5.156], [2.968, 5.85, 9.514], [0.899, 9.18, 8.916], [7.376, 5.182, 8.166], [8.384, 5.96, 9.162], [10.218, 3.134, 12.829], [3.162, 4.273, 9.827], [4.985, 6.364, 20.991], [4.655, 8.113, 22.802], [3.506, 9.863, 22.376], [7.464, 4.614, 22.756], [3.747, 0.121, 13.444], [9.908, 8.116, 22.799], [7.506, 9.867, 20.796], [0.994, 8.029, 19.253], [0.842, 1.114, 21.27], [3.777, 8.307, 19.123], [6.099, 4.613, 21.277], [0.446, 6.649, 16.336], [3.509, 2.863, 22.374], [2.211, 4.619, 22.752], [3.26, 2.948, 16.75], [7.512, 6.358, 20.794], [5.806, 4.78, 14.588], [10.366, 0.862, 16.948], [4.982, 2.864, 20.983], [4.981, 9.866, 20.991], [10.234, 6.367, 20.986], [2.21, 1.114, 22.742], [9.907, 4.619, 22.802], [5.238, 8.908, 17.684], [8.988, -0.07, 15.762], [8.762, 6.364, 22.379], [6.097, 1.116, 21.281], [9.905, 1.109, 22.798], [8.761, 2.865, 22.384], [0.404, 2.971, 17.172], [2.257, 2.868, 20.79], [1.796, 0.02, 14.009], [2.25, 2.869, 18.574], [7.512, 2.864, 20.798], [6.707, 8.818, 16.31], [10.233, 2.868, 20.994], [3.0, 0.973, 18.602], [2.255, 9.59, 18.656], [10.227, 9.864, 20.981], [7.466, 8.113, 22.748], [0.319, 6.362, 18.376], [2.257, 9.861, 20.789], [2.261, 6.363, 20.789], [9.548, 3.022, 18.855], [7.531, 6.315, 18.592], [4.651, 1.118, 22.802], [6.161, 6.623, 15.35], [3.509, 6.363, 22.377], [7.525, 6.09, 16.595], [7.115, 0.583, 16.148], [4.076, 6.228, 18.927], [0.825, 4.41, 19.193], [1.127, 1.206, 15.366], [1.376, 8.766, 14.714], [0.848, 4.618, 21.275], [3.551, 4.315, 18.971], [2.214, 8.116, 22.746], [0.708, 9.68, 17.338], [2.374, 6.377, 17.727], [8.76, 9.863, 22.378], [7.463, 1.118, 22.757], [2.382, 7.457, 16.004], [4.824, 6.851, 17.03], [4.654, 4.609, 22.797], [0.846, 8.117, 21.271], [6.095, 8.115, 21.278], [3.31, 9.167, 16.789], [8.544, 1.678, 17.7], [5.968, 5.026, 19.048], [0.478, 1.434, 19.105], [6.853, 2.457, 15.439], [4.238, 5.761, 12.396], [6.286, 7.91, 19.116], [4.982, 2.792, 10.212], [5.663, 0.414, 17.509], [5.032, 3.721, 17.957], [7.176, 8.253, 12.686], [3.505, 0.064, 10.62], [6.184, 0.083, 14.29], [7.623, 3.504, 13.09], [9.107, 8.041, 15.881], [1.739, 3.608, 15.28], [4.906, 8.941, 13.615], [9.136, 7.493, 18.171], [4.187, 7.494, 14.506], [3.966, 1.17, 17.048]]}, "notes_on_the_results": {"known_limit": "Where our DFT code holds a lanthanide's 4f shell in the core, it uses pslibrary's PAW files with an added f projector. That projector was set by agreement with VASP, so a repeat in VASP isn't wholly independent. "}, "run_times": ["melt and quench of 2 cells with the learned potential PET-MAD, 64 runs (158 atoms): 2,025 to 6,160 s each on 4 vCPUs (AMD EPYC, Intel Xeon).", "r²SCAN relaxation in our DFT code, 128 runs (158 atoms): 114 to 981 s each on 16 vCPUs (AMD EPYC, Intel Xeon).", "HSE06 single point in our DFT code, 4 runs (158 atoms): 711 to 928 s each on 16 vCPUs (Intel Xeon)."]}